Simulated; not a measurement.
{"formula": "W2MoSe2S4", "space_group": "P3m1", "property": "spin–orbit splittings at the band edges", "method": {"name": "r²SCAN with spin–orbit coupling", "program": "dft", "known_error": "In our tests on 11 semiconductors with no atom heavier than tellurium, r²SCAN's split-off energies were typically 5% under the measured ones (in Carrier and Wei, arXiv:cond-mat/0403409), while its gaps are usually too narrow, and its spin splittings have had only one test against measurement (Sakano et al., arXiv:1205.3005)."}, "notes": ["The bands, and so the gap, were made self-consistent with spin–orbit coupling, with no atom moved."], "caution": "The crystal's structure or ground state is in some doubt; see the notes after the results.", "values": {"r²SCAN_gap_without_the_coupling_eV": 1.09, "r²SCAN_gap_with_the_coupling_eV": 1.04, "valence_top_at": "A", "conduction_bottom_at": "H", "valence_spin_splitting_meV": 0, "valence_spin_splitting_coefficient_α_eV_Å": "under 0.05", "conduction_spin_splitting_meV": 4}, "structure": {"cell": {"a": 3.21, "c": 19.653}, "sites": [["W", "1a", 0, 0, 0], ["W", "1b", "1/3", "2/3", 0.3163], ["Mo", "1a", 0, 0, 0.6433], ["Se", "1b", "1/3", "2/3", 0.5572], ["Se", "1b", "1/3", "2/3", 0.7293], ["S", "1a", 0, 0, 0.2375], ["S", "1a", 0, 0, 0.3951], ["S", "1b", "1/3", "2/3", 0.0788], ["S", "1b", "1/3", "2/3", 0.9212]], "relaxed_in": "r²SCAN+rVV10", "starting_structure": "a calculated one from the Alexandria database"}, "ground_state": {"method": "r²SCAN+rVV10", "program": "dft", "energy_above_hull_meV_per_atom": 20, "magnetic_order": "none"}, "notes_on_the_results": {"notes": ["Without the coupling, neither edge is a threefold level that lies clear of the other bands, so no split-off energy is given.", "Spins at the valence edge: the band's two branches lie within 1 meV of each other. Near A they have no splitting that is linear in k, or one with a coefficient under 0.05 eV Å. The fit gives about 0.031, which is too small to be resolved here.", "Spins at the conduction edge: the band's two branches lie 4.4 meV apart. The edge is a valley away from the k-points at which time reversal makes them meet, so it has no linear coefficient.", "The remaining notes are on the crystal's structure and ground state.", "At its size, the gap in r²SCAN+rVV10 is typically 20 to 40% too narrow, by our tests, and can be under half the real one."]}, "run_times": {"this_property": ["r²SCAN single point, 2 runs (9 atoms): 7 s (98 k-points) and 12 s (288 k-points) on 4 vCPUs (AMD EPYC).", "r²SCAN single point with band energies, 2 runs (9 atoms, 98 k-points): 9 s (bands at 15 k-points) and 20 s (bands at 72 k-points) on 4 vCPUs (AMD EPYC).", "r²SCAN+SOC single point with band energies (9 atoms, 98 k-points, with a search for the band edges over many further k-points): 18 s on 16 vCPUs (AMD EPYC).", "Together these used 8.0 vCPU-minutes."]}}